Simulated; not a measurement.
{"formula": "KH4F5", "space_group": "I4_1/a", "property": "orbital make-up of the electronic states", "method": {"name": "r²SCAN, with Löwdin's projections of the states", "program": "our DFT code", "known_error": "In our tests on 61 crystals, our DFT code and VASP agreed within 0.05 eV on a centre and 1 point on a share nine times in ten, but another choice of orbitals often changes a share by 10 to 60% of itself, and typically moves a centre by 0.1 eV, or by 0.3 for an early metal's d and 0.7 for a metal's p."}, "notes": ["Our DFT code projects the states on free atoms' orbitals, made orthogonal by Löwdin's method, and our own script averages over energy, so counts and shares are approximate.", "A shell's centre is the mean energy of the middle 80% of its filled states, over all its element's atoms, and its marks are the means around their 10% and 90% points. Its count includes its share of the bonds, so a formally empty shell has one too.", "What a shell has below the lowest energy that is counted, as in the 2s bands of N, O and F, is left out, so its count can be short.", "Energies are from the valence-band top, and states are counted down to −12 eV, or −17 for K 3p. A shell may have gaps between its marks, so its centre is a mean and needn't be a level. Weight in a distant band can pull a mark far out, and the centre too.", "The shares of the highest filled and the lowest empty state are means over any states that are degenerate with them. Those within 0.3 eV can differ, since a flatter band nearby can outweigh that state.", "The remaining notes are on the crystal's structure and ground state.", "The gap of a halide in r²SCAN is typically 25 to 35% too narrow, by our tests."], "caution": "Some of these results are doubtful; see the notes after them.", "structure": {"origin_choice": 2, "cell": {"a": 6.215, "c": 12.791}, "sites": [["K", "4a", 0, 0.25, 0.125], ["H", "16f", 0.1218, 0.0961, 0.6885], ["F", "4b", 0, 0.25, 0.625], ["F", "16f", 0.2045, 0.4927, 0.2714]], "relaxed_in": "r²SCAN", "starting_structure": "a measured one from the Crystallography Open Database"}, "values": {"filled_shells": {"K 3p": {"electrons_per_atom": 6.0, "centre_eV": -7.98, "lower_mark_eV": -8.0, "upper_mark_eV": -7.9}, "H 1s": {"electrons_per_atom": 0.3, "centre_eV": -4.37, "lower_mark_eV": -4.6, "upper_mark_eV": -3.6}, "F 2p": {"electrons_per_atom": 5.6, "centre_eV": -1.04, "lower_mark_eV": -4.4, "upper_mark_eV": -0.1}}, "shares_within_0.3_eV_of_the_valence_band_top_percent": {"F 2p": 99, "the rest": 1}, "shares_within_0.3_eV_of_the_conduction_band_bottom_percent": {"H 1s": 20, "F 2p": 2, "the rest": 78}, "shares_of_the_highest_filled_state_percent": {"F 2p": 100}, "shares_of_the_lowest_empty_state_percent": {"H 1s": 18, "F 2p": 1, "the rest": 80}}, "ground_state": {"method": "r²SCAN", "program": "our DFT code", "energy_above_hull_meV_per_atom": 0, "magnetic_order": "none"}, "notes_on_the_results": {"notes": ["The highest energy at which K 3p holds most of the states is −7.93 eV, and the next band begins 3.20 eV above that.", "The rest of the states lies in shells that aren't named, such as most elements' outer s, or in no orbital, as between the atoms. At the conduction-band bottom it is so large that the named shells are a poor description. Most metals' empty p shells aren't projected on, so their neighbours' counts and shares take in part of that weight.", "The remaining notes are on the crystal's structure and ground state.", "Its volume ends 8% smaller than in the measured structure from which it began, which is beyond the usual error."]}, "run_times": {"this_property": ["Our DFT code, r²SCAN single point with density of states (20 atoms, 5×5×5 k-mesh, 10×10×10 k-mesh for the density of states): 13 s on 16 vCPUs (AMD EPYC)."]}}